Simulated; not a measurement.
{"material": "amorphous Si₇₉H₂₁ at 2.191 g/cm³", "nominal_atomic_percent": {"H": 21.0, "Si": 79.0}, "how_its_cells_were_made": "Learned potentials (NEPs) cooled 6 melts of about 114 atoms (starting temperature 2100 to 2200 K) at 4.5 to 78 K/ps, at the stated density. Of several coolings of each, the amorphous one of lowest energy was annealed by the learned potential PET-MAD. The amorphous ones were 6 from NEP89. VASP, in r²SCAN+rVV10 without spin, then relaxed each glass's atoms at 0 K. Springs hindered gas molecules from forming while it was hot. The density is an input. So fast a quench leaves far more dangling bonds than a real film has, and the composition may really crystallise or unmix.", "cell": "Number 6 of 6. One cell's values scatter about the glass's.", "atoms_in_the_cell": {"H": 24, "Si": 90}, "structure": {"method": "A learned potential's quench, last relaxed in r²SCAN+rVV10 by our DFT code.", "cubic_cell_side_angstrom": 12.459, "positions_angstrom": {"H": [[6.15, 3.68, 12.3], [6.5, 5.69, 10.03], [10.5, 10.44, 0.05], [9.94, 6.09, 1.64], [4.19, 0.27, 3.21], [8.01, 0.42, 1.45], [11.5, 11.58, 1.56], [8.45, 2.2, 0.04], [7.13, 3.15, 1.89], [0.8, 11.18, 4.38], [2.0, 9.29, 3.75], [3.4, 3.26, 1.83], [9.49, 3.54, 1.79], [10.31, 1.22, 1.92], [4.73, 7.91, 2.01], [9.39, 12.36, 11.15], [1.02, 10.59, 2.81], [5.05, 1.67, 1.45], [5.63, 1.63, 3.6], [4.52, 10.34, 0.9], [1.98, 8.86, 1.79], [0.54, 10.44, 0.53], [11.96, 4.78, 2.65], [2.04, 1.44, 2.59]], "Si": [[10.55, 5.69, 0.33], [7.94, 8.52, 1.06], [4.03, 4.6, 1.88], [5.1, 5.94, 10.56], [5.58, 9.69, 9.04], [10.51, 2.63, 10.06], [7.39, 9.92, 2.82], [2.42, 10.95, 11.03], [9.96, 1.97, 7.87], [7.32, 12.02, 6.43], [11.05, 9.59, 11.4], [8.73, 11.64, 10.02], [1.12, 1.28, 5.88], [2.02, 3.61, 8.55], [2.31, 8.03, 6.57], [2.18, 2.16, 12.2], [1.94, 11.64, 5.22], [8.64, 5.33, 11.54], [4.7, 7.96, 3.51], [0.13, 11.12, 10.5], [8.49, 2.95, 11.22], [1.9, 6.92, 9.81], [11.85, 2.15, 4.58], [5.07, 12.45, 6.37], [5.49, 4.98, 0.17], [6.85, 2.05, 9.75], [6.2, 6.42, 4.35], [9.24, 3.69, 6.44], [4.24, 1.11, 0.34], [4.03, 11.09, 7.93], [3.92, 6.26, 6.99], [11.88, 7.72, 0.1], [2.5, 7.99, 4.28], [2.14, 5.84, 1.58], [9.1, 5.86, 9.29], [3.42, 0.06, 9.61], [1.73, 7.92, 0.67], [4.89, 2.24, 6.64], [11.92, 0.47, 7.43], [8.53, 0.39, 4.66], [11.7, 6.41, 4.64], [3.89, 4.92, 8.9], [7.32, 6.29, 0.8], [8.3, 3.65, 2.66], [2.9, 4.89, 5.27], [7.63, 4.86, 7.69], [1.08, 1.03, 1.5], [7.17, 9.79, 5.88], [7.01, 9.2, 11.6], [8.2, 2.64, 4.69], [7.99, 5.89, 3.0], [1.35, 11.2, 1.52], [6.56, 11.21, 10.63], [7.02, 8.45, 7.68], [2.78, 8.63, 11.15], [1.8, 1.73, 9.91], [5.04, 8.22, 10.79], [8.94, 9.23, 4.52], [10.97, 10.42, 4.57], [1.39, 6.03, 3.77], [0.64, 7.12, 7.9], [0.15, 4.82, 7.71], [9.79, 7.24, 3.59], [1.26, 4.3, 0.09], [5.89, 2.68, 4.61], [5.52, 9.97, 4.19], [3.46, 11.37, 0.66], [6.26, 6.51, 6.67], [0.35, 5.76, 10.98], [11.56, 1.95, 2.25], [5.8, 3.53, 8.34], [4.09, 11.8, 4.36], [9.03, 9.35, 10.28], [11.21, 4.78, 9.54], [11.81, 4.04, 1.35], [2.68, 2.88, 6.45], [8.17, 0.62, 8.33], [4.84, 4.62, 4.01], [8.46, 11.9, 2.5], [5.32, 0.67, 10.82], [12.46, 10.68, 8.21], [10.52, 10.8, 2.35], [12.1, 0.88, 9.86], [11.34, 8.68, 7.61], [12.24, 8.6, 5.49], [2.04, 10.27, 7.09], [10.73, 0.19, 5.37], [9.22, 8.04, 8.43], [11.37, 4.31, 5.73], [10.26, 8.55, 1.7]]}}, "density": {"method": "It's an input.", "g_per_cm3": 2.19}, "pressure": {"method": "The static pressure at that density, in r²SCAN+rVV10 by our DFT code.", "known_error": "It was within 1.5 GPa of VASP's in 19 films. It depends on the quench, and isn't a prediction of a deposited film's stress.", "gpa": 3.6}, "thermal_conductivity": {"method": "Calculated by the harmonic theory of Allen and Feldman, in r²SCAN+rVV10 without spin, by our plane-wave PAW DFT code. That relaxed the cell's atoms again at its volume, to 0.003 eV/Å, and found its force constants by perturbation theory, at 500 eV and the k-point (¼, ¼, ¼). They were interpolated to 4×4×4 wavevectors. The long-ranged forces of the Born charges are left out in this cell, where the filled and empty levels at that k-point, which may be a defect's, lie within 0.5 eV, and the levels there are smeared by 0.05 eV. A mode's diffusivity sums its couplings to the others by the heat flux, and we gave that sum's delta function a Gaussian's standard deviation of 1.2 meV, which is four spacings of the lower half of the modes. The modes have Bose–Einstein statistics, and the structure is frozen at every temperature. Anharmonicity, the long free paths of sound waves, any electrons' heat and a film's interfaces are left out.", "known_error": "It failed its check, and can read far too low. For 17 films of silicon nitride, silicon and carbon at room temperature, it gave a median 0.7 of the measured value, and 0.4 to 1.0 for eight in ten. It told them apart no better than one constant does. Hydrogenated silicon came out at a third of the measured value, and a bulk diamond-like carbon at under a tenth. Three carbon films read 0.8 to 1.5 at room temperature, and 0.4 to 0.9 at 100 K.", "cautions": ["Some of these results are doubtful; see the notes after them."], "at_300_k_w_per_m_k": 0.617, "along_x_y_and_z_at_300_k_w_per_m_k": [0.646, 0.692, 0.513], "by_temperature_w_per_m_k": {"100 K": 0.377, "150 K": 0.487, "200 K": 0.552, "250 K": 0.592, "300 K": 0.617, "400 K": 0.646, "500 K": 0.661, "600 K": 0.67}, "notes_on_the_results": {"cautions": ["In this cell, halving or doubling the Gaussian changes the value at 100 K by 11%."]}}, "run_times": ["r²SCAN+rVV10 relaxation, perturbation theory and Allen–Feldman sums in our DFT code (114 atoms): 1,543 s on 16 vCPUs (AMD EPYC)."]}